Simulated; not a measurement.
{"formula": "HfVAl", "space_group": "Imma", "property": "electric field gradients and quadrupole couplings", "method": {"name": "r²SCAN", "program": "dft", "known_error": "In our tests on 74 crystals, none a known magnet or with a U, 83 quadrupole couplings lay typically 10% from the measured ones, but small ones can be far off, and in four salts with nearly degenerate d orbitals Fe's Mössbauer splittings were mostly 1.6 to 3 times too large."}, "notes": ["The gradients are for atoms at rest. Vzz is the tensor's principal value of largest size. A coupling is the size of eQVzz/h, for the isotope's tabulated quadrupole moment Q (Stone, IAEA, INDC(NDS)-0833, 2021).", "Spin–orbit coupling is left out, which can move the gradients at and beside Hf. In our tests it moved some heavy elements' by next to nothing, and Bi's in Bi₂Se₃ by over half.", "The gradients are those of the magnetic state, whose order, uneven filling of the orbitals or slight distortion can give a site a gradient or an asymmetry that the structure's symmetry forbids. Where it makes a site's atoms differ, the largest is given. An NQR line leaves out the hyperfine field of that order, which would split it.", "The remaining notes are on the crystal's structure and ground state.", "r²SCAN can give a metal moments that are too large, or that the real one lacks, and can choose the wrong order.", "r²SCAN's large moments on V made several metals' volumes over 5% too large in our tests."], "caution": "Some of these results are doubtful; see the notes after them.", "values": {"sites": {"Hf": {"Vzz_1e21_V_per_m2": -8.94, "asymmetry": 0.18, "isotope": "177Hf", "quadrupole_coupling_size_MHz": 728, "highest_NQR_line_MHz": 156}, "V": {"Vzz_1e21_V_per_m2": -1.48, "asymmetry": 0.11, "isotope": "51V", "quadrupole_coupling_size_MHz": 1.86, "highest_NQR_line_MHz": 0.397}, "Al": {"Vzz_1e21_V_per_m2": 2.78, "asymmetry": 0.61, "Vzz_axis": "at 34° to its shortest bond (to Al)", "isotope": "27Al", "quadrupole_coupling_size_MHz": 9.86, "highest_NQR_line_MHz": 2.78}}}, "structure": {"cell": {"a": 5.237, "b": 5.282, "c": 7.549}, "sites": [["Hf", "4e", 0, 0.25, 0.6154], ["V", "4c", 0.25, 0.25, 0.25], ["Al", "4a", 0, 0, 0]], "relaxed_in": "r²SCAN", "starting_structure": "a calculated one from the Alexandria database"}, "ground_state": {"method": "r²SCAN", "program": "dft", "energy_above_hull_meV_per_atom": 16, "magnetic_order": "antiferromagnetic"}, "notes_on_the_results": {"notes": ["By Löwdin's projections, Al's p orbital along the axis of Vzz holds 0.78 electrons, and the two across it 0.95 each on average. These counts move charge from anions to cations, so they compare only between sites with like neighbours, and to about 0.03 electron. In our tests an imbalance of under 0.2 electron followed the gradient poorly.", "At Hf and V, a coarser mesh of k-points may change the gradient by up to a quarter, or by 0.04 × 10²¹ V/m² where it is small."]}, "run_times": {"this_property": ["r²SCAN single point with electric field gradients, 2 runs (12 atoms, spin-polarised): 20 s (420 k-points) and 48 s (864 k-points) on 16 vCPUs (AMD EPYC).", "r²SCAN single point (12 atoms, 420 k-points, spin-polarised): 32 s on 16 vCPUs (AMD EPYC).", "Together these used 27 vCPU-minutes."]}}